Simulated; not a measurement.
{"formula": "Rb2Zn3O4", "space_group": "C2/c", "property": "band gap under pressure", "method": {"name": "r²SCAN, from cells of slightly less and more volume with the shape and atoms relaxed, at 0 K", "program": "dft", "known_error": "In our tests of r²SCAN on nine mostly stiff crystals without moments, the gap's dE/d ln V was on average 1.0 eV from the measured one and its dE/dP 7 meV per GPa, though a soft crystal's error per GPa can be many times that."}, "notes": ["The remaining notes are on the crystal's structure and ground state.", "The gap of an oxide of Zn, Cd, In or tetravalent Sn in r²SCAN is often half the real one."], "values": {"gap_slope_with_pressure_meV_per_GPa": 46.2, "gap_slope_with_log_volume_eV": -2.93, "least_direct_gap_slope_with_log_volume_eV": -2.93, "hydrostatic_bulk_modulus_GPa": 63.4}, "structure": {"cell": {"a": 15.214, "b": 6.491, "c": 5.735, "beta": 101.25}, "sites": [["Rb", "8f", 0.1156, 0.1334, 0.5005], ["Zn", "4e", 0, 0.5162, 0.25], ["Zn", "8f", 0.1948, 0.3855, 0.0888], ["O", "8f", 0.0644, 0.3427, 0.0406], ["O", "8f", 0.2409, 0.3799, 0.7894]], "relaxed_in": "r²SCAN", "starting_structure": "a calculated one from the Materials Project"}, "ground_state": {"method": "r²SCAN", "program": "dft", "energy_above_hull_meV_per_atom": 0, "band_gap_eV": 2.03, "magnetic_order": "none"}, "notes_on_the_results": {"notes": ["With 2% less and more volume (steps of 0.02 in ln V), and the shape and atoms relaxed, the pressure changes by +1.34 and −1.19 GPa, which is a bulk modulus of 63.4 GPa. Each 1% of volume changes a by 0.41%, b by 0.36% and c by 0.25%, and the angles too.", "The r²SCAN gap changes by +59 meV when squeezed and by −58 meV when stretched, so dE/d ln V is −2.93 eV and dE/dP is 46.2 meV per GPa.", "The gap stays direct, so the least direct gap has nearly the same slope."]}, "run_times": {"this_property": ["r²SCAN relaxation in a fixed cell, 9 runs (18 atoms, 144 k-points): from 14 s (2 steps) to 29 s (5 steps) on 16 vCPUs (AMD EPYC), summing to 3.1 min.", "r²SCAN single point with band energies, 3 runs (18 atoms, 48 k-points): from 8 s to 14 s (both of those: bands at 58 k-points) on 16 vCPUs (AMD EPYC), summing to 35 s.", "Together these used 59 vCPU-minutes."]}}